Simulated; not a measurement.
{"formula": "MgW4O12", "space_group": "P1", "property": "Bader charges", "method": {"name": "r²SCAN+U (U = 3 eV on W), with Bader's analysis of the density", "program": "our DFT code", "known_error": "In our tests on over 100 crystals, our DFT code's and VASP's mean charges of an element differed by 0.01 e in the median, and by about 0.3 e at most, in perchlorates, where our DFT code's match a calculation with all the electrons."}, "notes": ["Sites are numbered by element in the order of the structure's list, and are given only where an element's atoms differ by 0.05 e or more.", "A Bader charge is not an oxidation state: in a salt it's usually smaller, and in an alloy it also counts how the atoms share the space.", "Our own script averages the atoms' charges, and gives any maximum of the density on a bond between two like atoms of a non-metal or metalloid to those atoms.", "The values leave out spin–orbit coupling.", "The remaining notes are on the crystal's structure and ground state.", "The gap in r²SCAN+U may be too narrow, but a U on Mo or W can also open a gap in a crystal that is really a metal.", "The magnetic orders were compared without spin–orbit coupling, which is strong on W, and can change which is lowest.", "r²SCAN+U can choose the wrong magnetic order, or give one to a crystal that really has none.", "A U can give moments to a compound with one d electron that really has none, as it does the metal SrVO₃, and VO₂, whose ions really pair."], "caution": "The crystal's structure or ground state is in some doubt; see the notes after the results.", "structure": {"cell": {"a": 5.142, "b": 5.41, "c": 7.443, "alpha": 89.39, "beta": 89.9, "gamma": 90.19}, "sites": [["Mg", "1a", 0.004, -0.0034, 0.0026], ["W", "1a", 0.4913, 0.0405, 0.2688], ["W", "1a", 0.493, 0.0793, 0.757], ["W", "1a", 0.9778, 0.5308, 0.2635], ["W", "1a", 0.9873, 0.564, 0.7566], ["O", "1a", 0.0806, 0.5418, 0.5009], ["O", "1a", 0.1682, 0.2583, 0.1956], ["O", "1a", 0.1739, 0.2553, 0.8222], ["O", "1a", 0.2584, 0.7931, 0.2077], ["O", "1a", 0.2538, 0.7898, 0.8106], ["O", "1a", 0.3926, 0.0664, 0.5051], ["O", "1a", 0.6092, 0.0827, 0.0199], ["O", "1a", 0.6774, 0.3627, 0.3038], ["O", "1a", 0.6825, 0.3824, 0.7226], ["O", "1a", 0.7705, 0.8525, 0.3133], ["O", "1a", 0.7673, 0.8719, 0.7204], ["O", "1a", 0.8966, 0.6132, 0.0198]], "relaxed_in": "r²SCAN+U (U = 3 eV on W)", "starting_structure": "a calculated one from the Materials Project"}, "values": {"mean_charges_e": {"Mg": 1.78, "W": 3.09, "O": -1.18}, "charges_of_unlike_sites_e": {"W1": 3.2, "W2": 3.0, "W3": 3.2, "W4": 2.97, "O1": -1.1, "O2": -1.23, "O3": -1.28, "O4": -1.2, "O5": -1.22, "O6": -1.09, "O7": -1.3, "O8": -1.1, "O9": -1.12, "O10": -1.11, "O11": -1.15, "O12": -1.24}, "mean_basin_volumes_Å3": {"Mg": 4.9, "W": 9.2, "O": 13.7}}, "ground_state": {"method": "r²SCAN+U", "program": "our DFT code", "energy_above_hull_meV_per_atom": 79, "magnetic_order": "antiferromagnetic"}, "notes_on_the_results": {"notes": ["The remaining notes are on the crystal's structure and ground state.", "One compound that might be among its lowest competing phases, W₈O₂₁ (from the Materials Project, space group Pbam, with 116 atoms in its primitive cell), went uncalculated, so the energy above the hull may be too low.", "In rougher runs, whose k-points may differ, another magnetic order has nearly the lowest one's energy, and a gap in r²SCAN+U that is about 0.3 eV narrower.", "The ground state's band edges weren't searched for again with spin–orbit coupling, so its gap with that may be too wide."]}, "run_times": {"this_property": ["Our DFT code, r²SCAN+U single point with Bader charges (34 atoms, 96 k-points, spin-polarised): 2.0 min on 16 vCPUs (AMD EPYC)."]}}